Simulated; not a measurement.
{"formula": "EuRhIr", "space_group": "Imma", "property": "band gap", "method": {"name": "HSE06, without phonons or spin–orbit coupling", "program": "dft", "known_error": "In our tests HSE06 closed several narrow gaps, of up to 0.3 eV, and an optical one of 0.75 eV. A zero can also be false where the real crystal has a lower symmetry."}, "notes": ["The remaining notes are on the crystal's structure and ground state.", "r²SCAN puts Eu's filled 4f levels too high, which narrows the gap of a compound of divalent Eu or closes it, and its volume can be 5% too small. It also binds trivalent Eu too weakly, by about 0.6 eV for each Eu atom beyond its usual error, in our test against measurement.", "r²SCAN can give a metal moments that are too large, or that the real one lacks, and can choose the wrong order."], "structure": {"cell": {"a": 5.314, "b": 5.415, "c": 7.634}, "sites": [["Eu", "4e", 0, 0.25, 0.624], ["Rh", "4a", 0, 0, 0], ["Ir", "4c", 0.25, 0.25, 0.25]], "relaxed_in": "r²SCAN", "starting_structure": "a guess, made by putting other elements into another crystal's structure, and relaxing or resizing it with learned potentials"}, "values": {"band_gap_eV": 0.0}, "ground_state": {"method": "r²SCAN", "program": "dft", "energy_above_hull_meV_per_atom": 0, "band_gap_eV": 0.0, "band_gap_with_spin_orbit_eV": 0.0, "magnetic_order": "ferromagnetic"}, "notes_on_the_results": {"notes": ["Neither spin has a gap at the Fermi level in HSE06."]}, "run_times": {"this_property": ["HSE06 single point with band energies, 2 runs (6 atoms, 5×5×5 k-mesh, bands at 13 k-points, spin-polarised): 34 to 44 s each on 16 vCPUs (Intel Xeon).", "PBEsol+U single point, 2 runs (6 atoms, 3×3×3 k-mesh, spin-polarised): 5 to 6 s each on 4 vCPUs (AMD EPYC).", "PBEsol+U search for the lowest filling of the orbitals (6 atoms, 3×3×3 k-mesh, spin-polarised, light settings): 8 s on 4 vCPUs (AMD EPYC).", "Together these used 22 vCPU-minutes."]}}